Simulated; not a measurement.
{"formula": "Ti0.359Zr0.641S2", "space_group": "P-3m1", "property": "random alloy", "of": {"alloy": "Ti1-xZrxS2", "x": 0.641}, "method": {"name": "r²SCAN+rVV10 on a special quasirandom cell of 117 atoms, at 0 K and without the entropy of mixing; the gap is HSE06's without spin–orbit coupling, self-consistent on one k-point, plus what a dense mesh adds in the end members, and with degenerate band edges averaged", "program": "The DFT code, and icet 4.0 for the arrangement", "known_error": "In our tests on 150 semiconductors to which it gave 1 to 4 eV, HSE06 missed the measured gap by 0.3 eV on average, and was up to about 1 eV too narrow in ionic ones; in 15 alloys, mostly of tetrahedral semiconductors, its bowing was 0.2 eV off on average."}, "notes": ["A point with no name holds a band edge of an end member, and in the alloy may lie on a valley's slope.", "The distances are means over each shared site's 6 nearest atoms.", "The formation energy is relative to ω-Zr (lower in r²SCAN+rVV10 than its usual form), ω-Ti (lower in r²SCAN+rVV10 than its usual form) and orthorhombic S₈.", "Our list of phases has no other structure of this formula, so none was compared.", "Coordinates of k are in the reciprocal axes of the conventional cell."], "structure": {"cell": {"a": 3.585, "c": 5.821}, "sites": [[{"Ti": 0.359, "Zr": 0.641}, "1a", 0, 0, 0], ["S", "2d", "1/3", "2/3", 0.2454]], "relaxed_in": "r²SCAN+rVV10", "starting_structure": "one between the relaxed TiS2 and ZrS2, both begun in the structure of TiS2, which is a measured one from the Crystallography Open Database"}, "values": {"band_gap_eV": 1.28, "band_gap_with_spin_orbit_eV": null, "gap_type": "indirect", "valence_top_at": "near k = (0.06, 0.03, 0)", "conduction_bottom_at": "L", "least_direct_gap_eV": 1.78, "gaps_to_the_conduction_edge_at_other_points_eV": {"near k = (0, 0.35, 0.33)": 1.46}, "bowing_at_this_x_eV": 0.33, "end_members_gaps_in_this_structure_eV": {"TiS2": 0.62, "ZrS2": 1.67}, "mixing_energy_meV_per_atom": 17.7, "interaction_parameter_eV_per_shared_site": 0.23, "formation_energy_eV_per_atom": -1.677, "density_g_per_cm3": 3.58, "volume_Å3_per_atom": 21.59, "volume_above_vegards_law_percent": 0.3, "mean_nearest_neighbour_distances_Å": {"Ti–S": 2.45, "Zr–S": 2.55}}, "ground_state": {"method": "r²SCAN+rVV10", "program": "dft", "energy_above_hull_meV_per_atom": 18}, "notes_on_the_results": {"notes": ["The gap with spin–orbit coupling has no value, since an end member's gap in r²SCAN+rVV10 is too narrow for the coupling's change to be told. Taken as it stands, the coupling's change of 0.00 eV would give 1.28 eV.", "The bowing is of the gap from near k = (0.06, 0.03, 0) to L, which is 0.80 eV in TiS2 and 1.67 in ZrS2.", "The structure is the supercell's average, in TiS2's symmetry, and the atoms lie up to 0.17 Å from its sites. A learned potential took the relaxation's first steps, and DFT finished it."]}, "run_times": {"this_property": ["r²SCAN+rVV10 single point, 9 runs: from 3 s (3 atoms, 243 k-points, light settings) to 25 s (6 atoms, 144 k-points, spin-polarised, light settings) on 4 vCPUs (Intel Xeon), summing to 74 s.", "r²SCAN+rVV10 relaxation, 4 runs (3 atoms): from 10 s (847 k-points, 3 steps) to 51 s (375 k-points, 11 steps) on 4 vCPUs, summing to 94 s.", "r²SCAN+rVV10 relaxation (117 atoms, 2×2×2 k-mesh, 7 steps): 28 min on 16 vCPUs (Intel Xeon).", "r²SCAN+rVV10 single point with band energies, 7 runs (3 atoms): from 3 s (450 k-points, bands at 20 k-points) to 6 s (39 k-points, bands at 6 k-points) on 4 vCPUs, summing to 30 s.", "r²SCAN+rVV10 single point with band energies (117 atoms, 1 k-point, bands at 13 k-points): 10 min on 16 vCPUs (Intel Xeon).", "The learned potential PET-MAD, first guess at the structure, which DFT may not use (3 atoms): 11 s on 4 vCPUs (AMD EPYC).", "The learned potential PET-MAD, relaxations of the shaken end members, with the choice of their supercell (117 atoms): 53 s on 4 vCPUs (AMD EPYC).", "HSE06 single point with band energies, 4 runs (3 atoms, bands at 6 k-points): from 19 s to 30 s (both of those: 39 k-points) on 16 vCPUs, summing to 1.7 min.", "icet and the learned potential PET-MAD, search for a special quasirandom structure, and its relaxation to start DFT from (117 atoms): 73 s on 4 vCPUs (AMD EPYC).", "r²SCAN+rVV10+SOC single point with band energies, 2 runs (3 atoms, 39 k-points, bands at 6 k-points): 16 to 17 s each on 4 vCPUs (Intel Xeon).", "HSE06 single point with unfolded bands (117 atoms, 1 k-point, bands at 4 k-points): 46 min on 32 vCPUs (AMD EPYC).", "Together these used 36 vCPU-hours.", "Its runs, timed or not, include those on its pure end members."]}}